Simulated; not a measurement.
{"formula": "Cs2CuMnBr6", "space_group": "P4/nmm", "property": "relaxed structure and formation energy", "method": {"name": "r²SCAN+U+rVV10 (U = 1.7 eV on Mn)", "program": "dft", "known_error": "On oxides and halides with a U in our tests, it missed measured formation enthalpies by 0.03 eV per atom and volumes by 2% on average. Its competing phases and elements may have used any of our builds. Put on one zero, their energies agreed within 0.13 meV per atom in nine of ten, but about one magnetic run in fifty ended in another state."}, "notes": ["A learned potential took the relaxation's first steps, and DFT finished it. No distortion of lower symmetry was looked for, except any that an order of spins or orbitals brings, so the crystal may be unstable against one.", "The hull is built from a list of measured and predicted phases of these elements, in the same method. Most of those were relaxed by a learned potential and then loosely by DFT, which in a few left the potential's cell as it was.", "The energies of the metals with a U, and of O₂, F₂ and Cl₂, each have a shift that is fitted to measured formation enthalpies.", "A label such as Cs1 counts that element's sites, in the structure's order.", "The formation energy is relative to bcc Cs, fcc Cu, Mn's fitted energy and solid Br₂.", "Our list of phases has no other structure of this formula, so none was compared.", "r²SCAN binds monovalent Cu in halides too weakly against divalent Cu and the metal, by 0.3 to 0.5 eV for each Cu atom in our tests against measurement. So it makes the real CuCl, CuBr and CuI unstable, and halides with less Cu too stable.", "r²SCAN+U+rVV10 can choose the wrong magnetic order, or give one to a crystal that really has none."], "caution": "Some of these results are doubtful; see the notes after them.", "structure": {"origin_choice": 2, "cell": {"a": 7.369, "c": 11.035}, "sites": [["Cs", "2a", 0.75, 0.25, 0], ["Cs", "2b", 0.75, 0.25, 0.5], ["Cu", "2c", 0.25, 0.25, 0.2487], ["Mn", "2c", 0.25, 0.25, 0.7503], ["Br", "2c", 0.25, 0.25, 0.5213], ["Br", "2c", 0.25, 0.25, 0.9793], ["Br", "8j", 0.013, 0.013, 0.2499]], "relaxed_in": "r²SCAN+U+rVV10 (U = 1.7 eV on Mn)", "before_relaxation": {"source": "a calculated one from the Alexandria database", "space_group": "I4/mmm", "cell": {"a": 7.879, "c": 10.781}, "sites": [["Cs", "4d", 0, 0.5, 0.25], ["Cu", "2a", 0, 0, 0], ["Mn", "2b", 0, 0, 0.5], ["Br", "4e", 0, 0, 0.2146], ["Br", "8h", 0.2787, 0.2787, 0]]}}, "values": {"formation_energy_eV_per_atom": -1.359, "energy_above_hull_meV_per_atom": 21, "band_gap_eV": 0.3, "density_g_per_cm3": 4.79, "volume_Å3_per_atom": 29.96, "magnetic_order": "ferrimagnetic", "kind_of_order_is_decided_in_this_method": true, "net_moment_μB_per_formula_unit": 4.0, "dimensions_of_bonding": 3, "is_polar": false, "nearest_neighbours_Å": {"Cu–Br": 2.47, "Mn–Br": 2.53, "Cs–Br": 3.69}, "neighbours": {"Cs1 and Cs2": "12 Br at 3.69 to 3.80 Å [CsBr₁₂ cuboctahedron]", "Cu": "6 Br (4 at 2.47, 1 at 2.97 and 1 at 3.01 Å) [CuBr₆ octahedron, uneven bonds]", "Mn": "6 Br (2 at 2.53 and 4 at 2.74 Å) [MnBr₆ octahedron]", "Br1 and Br2": "1 Mn at 2.53 Å, 1 Cu at 2.97 to 3.01 Å (Mn–Br–Cu 180°) and 4 Cs at 3.69 Å", "Br3": "1 Cu at 2.47 Å, 1 Mn at 2.74 Å (Cu–Br–Mn 180°) and 4 Cs at 3.80 Å"}, "lowest_mixture_of_other_formulas": [{"formula": "CsCuBr3", "space_group": "I4/mmm", "share_of_atoms": 0.5, "formation_energy_eV_per_atom": -1.117, "structure_is_by_analogy": true}, {"formula": "CsMnBr3", "space_group": "P6_3/mmc", "share_of_atoms": 0.5, "formation_energy_eV_per_atom": -1.643, "structure_is_from": "the Materials Project"}], "energy_above_that_mixture_meV_per_atom": 21}, "notes_on_the_results": {"notes": ["The crystal's structure is within 0.1 Å of space group I4/mmm.", "The crystal's relaxation began in space group I4/mmm with 10 atoms in the primitive cell, and didn't keep that symmetry.", "Through its 6 Br, Cu shares corners with 6 Mn. Through its 6 Br, Mn shares corners with 6 Cu. That count leaves out Cs.", "The gap depends on the magnetic order: on the k-points of the final runs in r²SCAN+U+rVV10, an order with opposed spins at +9.1 meV per Mn has a gap about 0.5 eV wider than the given order's.", "Occupations of the d shells' natural orbitals, out of 1 for each spin, with U = 1.7 eV on Mn: Mn, majority 1.00 × 3, 0.98, 0.95 and minority 0.14, 0.09, 0.04 × 2, 0.03.", "The electrons with a U may settle in several states, and this is the lowest that a search found in this cell.", "Whether the band gap is direct is left open, since the calculated cell is nearly 2 copies of a smaller one, whose bands it folds together.", "The crystal has moments on Cu, which has no U, and in our tests on such compounds so narrow a gap in r²SCAN+U+rVV10 was typically a seventh of HSE06's."]}, "run_times": {"relaxation_and_ground_state": ["The learned potential PET-OMat, first guess at the structure, which DFT may not use (10 atoms): 9 s on 4 vCPUs (AMD EPYC).", "r²SCAN+U+rVV10 single point, 11 runs (10 atoms, spin-polarised): from 9 s (3×3×3 k-mesh) to 40 s (128 k-points) on 4 vCPUs (Intel Xeon), summing to 3.5 min.", "r²SCAN+U+rVV10 single point, 17 runs (spin-polarised): from 11 s to 41 s (both of those: 20 atoms, 32 k-points, light settings) on 16 vCPUs (Intel Xeon), summing to 5.5 min.", "r²SCAN+U+rVV10 search for the lowest filling of the orbitals, 2 runs (10 atoms, 2×2×2 k-mesh, spin-polarised, light settings): 25 to 26 s each on 4 vCPUs (Intel Xeon).", "r²SCAN+U+rVV10 search for the lowest filling of the orbitals (40 atoms, 4 k-points, spin-polarised, light settings): 26 s on 16 vCPUs (Intel Xeon).", "r²SCAN+U+rVV10 relaxation, 10 runs (spin-polarised): from 14 s (10 atoms, 75 k-points, 9 steps) to 1.9 min (40 atoms, 32 k-points, 10 steps) on 16 vCPUs (Intel Xeon), summing to 7.9 min.", "r²SCAN+U+rVV10 single point, 7 runs (spin-polarised, light settings): from 26 s (20 atoms, 32 k-points) to 80 s (40 atoms, 16 k-points) on 16 vCPUs (Intel Xeon), summing to 5.6 min.", "r²SCAN+U+rVV10 single point (10 atoms, 75 k-points, spin-polarised, light settings): 35 s on 4 vCPUs (Intel Xeon).", "r²SCAN+U+rVV10 single point with band energies, 3 runs (20 atoms, 72 k-points, spin-polarised): from 27 s (bands at 30 k-points) to 71 s (bands at 59 k-points) on 16 vCPUs, summing to 2.1 min.", "Together these used 6.1 vCPU-hours."]}}